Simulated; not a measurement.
{"formula": "CaLa3Ga2", "space_group": "Pmc2_1", "property": "relaxed structure and formation energy", "method": {"name": "r²SCAN", "program": "dft", "known_error": "On alloys and other crystals with few anions or none in our tests, it missed measured formation enthalpies by 0.05 eV per atom and volumes by 1.5% on average. Its competing phases and elements may have used any of our builds. Put on one zero, their energies agreed within 0.13 meV per atom in nine of ten, but about one magnetic run in fifty ended in another state."}, "notes": ["A learned potential took the relaxation's first steps, and DFT finished it. No distortion of lower symmetry was looked for, except any that an order of spins or orbitals brings, so the crystal may be unstable against one.", "The hull is built from a list of measured and predicted phases of these elements, in the same method. Most of those were relaxed by a learned potential and then loosely by DFT, which in a few left the potential's cell as it was.", "The states at the Fermi level are averaged over about 0.1 eV.", "A label such as La1 counts that element's sites, in the structure's order.", "The formation energy is relative to fcc Ca, double hcp La and α-Ga.", "Our list of phases has no other structure of this formula, so none was compared."], "caution": "Some of these results are doubtful; see the notes after them.", "structure": {"cell": {"a": 5.294, "b": 9.611, "c": 6.943}, "sites": [["Ca", "2a", 0, 0.0421, 0], ["La", "2a", 0, 0.3282, 0.3025], ["La", "2b", 0.5, 0.1671, 0.7175], ["La", "2b", 0.5, 0.4503, 0.0163], ["Ga", "2a", 0, 0.3426, 0.7777], ["Ga", "2b", 0.5, 0.1531, 0.2462]], "relaxed_in": "r²SCAN", "before_relaxation": {"source": "a calculated one from the Alexandria database", "space_group": "Pmc2_1", "cell": {"a": 5.323, "b": 9.634, "c": 6.897}, "sites": [["Ca", "2a", 0, 0.0406, 0], ["La", "2a", 0, 0.3282, 0.3063], ["La", "2b", 0.5, 0.1682, 0.7165], ["La", "2b", 0.5, 0.4529, 0.0141], ["Ga", "2a", 0, 0.3427, 0.7828], ["Ga", "2b", 0.5, 0.1545, 0.2405]]}}, "values": {"formation_energy_eV_per_atom": -0.48, "energy_above_hull_meV_per_atom": 27, "cohesive_energy_eV_per_atom": 3.74, "band_gap_eV": 0.0, "states_at_fermi_level_per_eV_per_atom": 0.74, "unenhanced_sommerfeld_coefficient_mJ_per_K2_per_mol_of_atoms": 1.75, "density_g_per_cm3": 5.61, "volume_Å3_per_atom": 29.44, "magnetic_order": "ferromagnetic", "kind_of_order_is_decided_in_this_method": true, "net_moment_μB_per_formula_unit": 0.71, "dimensions_of_bonding": 3, "is_polar": true, "nearest_neighbours_Å": {"La–Ga": 3.08, "Ca–Ga": 3.27}, "neighbours": {"Ca": "5 Ga (1 at 3.27, 2 at 3.33 and 2 at 3.69 Å), 6 La at 3.46 to 3.81 Å and 2 Ca at 3.56 Å", "La1": "5 Ga at 3.16 to 3.65 Å, 2 Ca at 3.46 and 3.81 Å and 4 La (2 at 3.51 and 2 at 3.71 Å)", "La2": "5 Ga (4 at 3.08 to 3.27 and 1 at 3.67 Å), 2 La at 3.42 and 3.93 Å and 4 Ca (2 at 3.51 and 2 at 3.65 Å)", "La3": "5 Ga (1 at 3.27, 2 at 3.29 and 2 at 3.78 Å) and 8 La at 3.42 to 3.93 Å", "Ga1": "9 La at 3.17 to 3.78 Å and 1 Ca at 3.27 Å", "Ga2": "6 La (5 at 3.08 to 3.27 and 1 at 3.67 Å) and 4 Ca (2 at 3.33 and 2 at 3.69 Å)"}, "lowest_mixture_of_other_formulas": [{"formula": "CaLaGa", "space_group": "P6_3/mmc", "share_of_atoms": 0.5, "formation_energy_eV_per_atom": -0.516, "structure_is_from": "Alexandria"}, {"formula": "La5Ga3", "space_group": "P4/ncc", "share_of_atoms": 0.333, "formation_energy_eV_per_atom": -0.557, "structure_is_from": "the Materials Project"}, {"formula": "La3Ga", "space_group": "P2_1/c", "share_of_atoms": 0.167, "formation_energy_eV_per_atom": -0.38, "structure_is_from": "our own calculations"}], "energy_above_that_mixture_meV_per_atom": 27}, "notes_on_the_results": {"notes": ["DFT often gives a metal weak moments that the real one lacks, so this one's may not be real."]}, "run_times": {"relaxation_and_ground_state": ["The learned potential PET-MAD, first guess at the structure, which DFT may not use (12 atoms): 18 s on 4 vCPUs (AMD EPYC).", "r²SCAN single point, 4 runs (12 atoms): from 21 s (96 k-points, light settings) to 72 s (36 k-points, spin-polarised) on 4 vCPUs (AMD EPYC), summing to 3.4 min.", "r²SCAN single point, 11 runs: from 22 s (24 atoms, 48 k-points, spin-polarised, light settings) to 62 s (12 atoms, 280 k-points, spin-polarised) on 16 vCPUs (AMD EPYC), summing to 6.1 min.", "r²SCAN relaxation (12 atoms, 120 k-points, spin-polarised, 6 steps): 96 s on 16 vCPUs (AMD EPYC).", "r²SCAN single point with band energies (12 atoms, 280 k-points, bands at 138 k-points, spin-polarised): 3.3 min on 16 vCPUs (Intel Xeon).", "Together these used 3.2 vCPU-hours."]}}